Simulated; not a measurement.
{"material": "amorphous SiO₂/largely crystalline HfO₂ with an oxide layer of 75% Ge and 25% In", "family": "dipole layers between amorphous silica and largely crystalline hafnia", "design": {"dopant": "In", "codopant": "Ge", "share": 75}, "added_cations_1e14_per_cm2": {"Ge": 5.44, "In": 1.81}, "method": "Learned potentials made this structure. NEP89 quenched the two films, and PET-MAD relaxed them, and then, with every mass set to 25 u, melted the middle of the stack at 5000 K, held it at 3200 K for 4.5 ps, cooled it to 1400 K in 9 ps and then to 100 K, and relaxed it. r²SCAN at 500 eV (PAW, Γ point, dipole correction) then relaxed it for up to 12 steps, towards 0.12 eV/Å. Atoms tagged 0 stayed where the potentials put them, and those tagged 2 moved as one body. The undoped stacks' and crystalline oxides' values were calculated beforehand in the DFT code, with the same PAW files. A threshold shift is the vacuum step of a blank, which is the same stack with a layer of HfO₂, less this stack's.", "check_against_measurements": "This method missed its check: for six elements, differences between mean shifts were 0.32 V off, where 0.25 was allowed and predicting no change gives 0.44. That supports a large change's direction, and not its size. The other quantities are unchecked. No measured shift was compared for Ge. No measured shift was compared for In.", "limits": "There is no silicon channel, gate metal or fixed charge, and the layer was put at the interface by hand. The potentials have no explicit long-range electrostatics. PET-MAD's energies favour large dipoles more than r²SCAN's do, so it probably exaggerates differences between layers. The slab's free faces can set its gap. The melt's height is fixed by an assumed volume for each oxide, which the added thickness mostly repeats.", "note": "This is one small glass. Its step scatters from glass to glass by 0.6 to 1.2 V, depending on the layer, so only the mean of many is a prediction. A state's shares are as the DFT code divides it among the atoms, and another division would give other shares.", "zero_of_the_shifts": "The blank only adds HfO₂ to HfO₂, which should shift nothing, yet its vacuum step lies 0.26 ± 0.05 V from that of the stack with no layer, for an unknown cause. So the zero of these shifts is unsure by about that much, and those from the blank were mostly more negative than the measured ones. This layer's mean shift is negative from the blank and positive from the stack with no layer, so the calculation doesn't show which way it moves a threshold.", "threshold_shift_of_all_cells_V": {"mean": -0.107, "standard_error": 0.071, "cells": 124, "mean_from_the_stack_with_no_layer": 0.168}, "r2SCAN": {"vacuum_step_hafnia_less_silica_eV": -1.26, "slab_gap_eV": 3.492, "highest_filled_state_shares": {"O": 0.95, "Si": 0.0, "Hf": 0.05, "Ge": 0.0, "In": 0.0}, "lowest_empty_state_shares": {"O": 0.53, "Si": 0.04, "Hf": 0.04, "Ge": 0.07, "In": 0.32}, "threshold_shift_V": -0.415, "largest_force_left_eV_per_angstrom": 0.119, "dopants": {"Ge": {"effective_coordination_number": 4.24, "oxygen_bond_angstrom": 1.778, "share_of_its_oxygens_on_Si": 0.38, "share_of_its_oxygens_on_Hf": 0.33}, "In": {"effective_coordination_number": 3.83, "oxygen_bond_angstrom": 2.078, "share_of_its_oxygens_on_Si": 0.43, "share_of_its_oxygens_on_Hf": 0.43}}, "Si_O_Si_bridges": 42, "oxygens_on_one_Si": 12, "O_O_bonds": 0}, "structure_from_the_learned_potentials": {"cell_angstrom": [10.5, 10.5, 29.0], "elements": "O O O Si O O O Si Si Si O O O O Si O O O O O O O O O O Si Si O O O Si Si O Si O O Si O O O Si Si Si O Si O O Si O O O O O O O O Si O Si O O Si Si O Si O Si Si O Si O O O Hf O O Hf O O Hf O O O Hf O O Hf Hf Hf O O Hf Hf O O O Hf Hf O O O O O O O Hf O Hf Hf Hf O O O O O O O Hf O O Hf O O Hf O Hf O O O Hf Hf O Hf O O O O O O O O Hf Hf O Ge O O O O Ge O O Ge O O O In O O O O Ge Ge Ge O In O", "tags": "10011101101011011000001010011010111000100000101001110010001011000011011122122111111212222111221121222212211112121222111122112111111121211222212111111111111111111111111", "positions_angstrom": [[0.674, 7.132, 16.493], [8.244, 7.063, 5.036], [1.873, 1.411, 6.856], [7.223, 2.629, 10.717], [2.908, 5.643, 12.483], [2.5, 6.225, 9.966], [1.326, 9.439, 7.125], [6.7, 6.199, 10.893], [9.721, 2.631, 9.416], [7.905, 9.722, 8.332], [9.42, 0.142, 11.579], [9.821, 8.393, 6.315], [7.041, 9.421, 12.02], [0.339, 1.732, 13.004], [4.308, 3.884, 6.245], [1.765, 0.135, 11.631], [7.996, 3.745, 11.585], [9.495, 9.501, 8.661], [7.973, 9.884, 5.121], [5.726, 4.216, 5.521], [7.394, 2.097, 5.389], [3.8, 10.243, 7.35], [10.207, 0.085, 15.246], [7.485, 3.846, 7.438], [7.428, 5.72, 9.461], [7.238, 3.66, 5.825], [0.405, 1.994, 6.605], [0.312, 2.164, 10.511], [8.817, 7.96, 14.81], [1.698, 5.361, 7.592], [5.999, 9.162, 10.798], [2.68, 9.256, 7.972], [3.554, 3.785, 10.453], [2.829, 9.54, 11.041], [9.512, 4.262, 9.287], [7.784, 0.582, 7.451], [1.443, 4.853, 6.061], [3.001, 4.612, 5.55], [5.948, 3.082, 9.819], [8.394, 4.509, 5.047], [8.338, 4.94, 8.296], [3.43, 1.327, 7.245], [1.965, 6.646, 8.531], [0.536, 7.417, 8.588], [7.169, 0.906, 15.102], [4.382, 4.26, 7.849], [8.288, 1.987, 9.679], [0.031, 8.687, 7.717], [7.431, 8.528, 7.293], [2.384, 9.605, 9.497], [4.474, 9.739, 11.067], [8.094, 0.567, 13.816], [0.649, 3.451, 5.968], [0.347, 5.81, 5.258], [6.803, 9.786, 9.51], [4.195, 2.248, 6.158], [9.213, 5.822, 5.573], [9.158, 5.789, 7.2], [7.916, 0.265, 12.254], [9.852, 1.128, 5.725], [5.903, 7.564, 10.565], [0.358, 0.952, 11.62], [8.248, 0.815, 5.897], [3.086, 7.684, 7.912], [8.273, 8.459, 5.878], [10.147, 2.132, 8.0], [2.036, 6.591, 11.481], [4.457, 3.291, 9.203], [3.798, 1.894, 8.717], [0.51, 1.326, 14.549], [2.456, 8.14, 11.755], [7.883, 6.484, 12.054], [9.157, 1.089, 21.688], [5.233, 9.925, 22.389], [5.233, 2.596, 19.981], [3.96, 2.783, 23.586], [5.432, 6.246, 22.076], [8.583, 9.8, 20.129], [9.552, 7.914, 21.312], [2.988, 5.455, 19.721], [4.058, 4.29, 18.41], [7.307, 5.468, 15.025], [9.421, 1.083, 18.107], [2.853, 7.808, 23.332], [9.656, 8.522, 17.971], [1.065, 4.459, 21.893], [5.326, 2.712, 22.046], [7.787, 1.046, 23.224], [0.395, 6.455, 21.876], [0.247, 2.317, 20.046], [7.872, 3.241, 19.332], [2.537, 3.397, 17.315], [2.613, 4.462, 23.195], [3.414, 9.763, 23.781], [9.103, 4.018, 21.422], [7.219, 7.012, 21.024], [10.494, 2.657, 22.153], [4.678, 0.7, 19.36], [6.032, 8.194, 22.878], [6.881, 6.033, 23.573], [3.819, 4.366, 21.55], [6.347, 4.431, 21.669], [10.25, 2.683, 15.114], [8.747, 9.567, 23.186], [1.158, 8.403, 22.423], [0.958, 0.867, 18.809], [9.553, 3.999, 17.278], [8.001, 1.147, 19.574], [9.773, 4.158, 19.334], [8.008, 7.667, 22.747], [1.538, 9.659, 17.222], [9.156, 2.716, 23.705], [6.602, 5.047, 17.604], [1.482, 2.792, 23.758], [1.583, 6.217, 23.637], [1.137, 0.8, 22.217], [5.178, 9.48, 20.263], [8.416, 7.828, 19.494], [4.113, 3.196, 13.159], [5.053, 6.11, 19.916], [10.244, 9.896, 21.624], [3.886, 7.836, 21.674], [9.504, 6.072, 19.39], [6.006, 4.327, 19.294], [6.17, 0.103, 23.964], [4.967, 8.075, 18.763], [5.314, 7.296, 16.412], [3.119, 7.145, 18.405], [6.842, 7.932, 18.382], [1.208, 7.937, 18.432], [10.036, 8.776, 16.049], [9.506, 5.609, 13.904], [7.919, 4.359, 23.071], [3.861, 2.133, 16.164], [6.45, 0.984, 21.659], [1.443, 6.746, 20.153], [0.886, 9.593, 19.804], [6.68, 2.798, 23.554], [9.311, 6.092, 23.083], [3.836, 0.986, 21.71], [4.038, 6.074, 23.595], [3.139, 0.107, 16.251], [2.712, 1.182, 23.357], [0.945, 2.055, 17.175], [4.087, 4.476, 11.966], [0.474, 6.33, 11.596], [5.932, 1.783, 14.532], [2.901, 1.384, 18.578], [1.913, 4.483, 15.903], [9.548, 2.292, 16.706], [5.637, 5.207, 11.599], [6.884, 1.393, 11.683], [7.912, 6.724, 13.934], [4.112, 9.415, 15.036], [7.91, 1.845, 16.176], [4.31, 9.769, 17.834], [0.048, 5.163, 15.629], [1.479, 4.378, 18.851], [6.456, 0.787, 18.548], [6.286, 7.635, 13.91], [4.753, 4.565, 15.487], [5.66, 8.619, 15.199], [4.692, 2.955, 14.797], [5.978, 5.646, 16.116], [6.709, 9.953, 15.724], [9.513, 5.025, 11.886], [2.038, 0.916, 14.804]]}, "structure_after_r2SCAN": {"cell_angstrom": [10.5, 10.5, 29.0], "elements": "O O O Si O O O Si Si Si O O O O Si O O O O O O O O O O Si Si O O O Si Si O Si O O Si O O O Si Si Si O Si O O Si O O O O O O O O Si O Si O O Si Si O Si O Si Si O Si O O O Hf O O Hf O O Hf O O O Hf O O Hf Hf Hf O O Hf Hf O O O Hf Hf O O O O O O O Hf O Hf Hf Hf O O O O O O O Hf O O Hf O O Hf O Hf O O O Hf Hf O Hf O O O O O O O O Hf Hf O Ge O O O O Ge O O Ge O O O In O O O O Ge Ge Ge O In O", "tags": "10011101101011011000001010011010111000100000101001110010001011000011011122122111111212222111221121222212211112121222111122112111111121211222212111111111111111111111111", "positions_angstrom": [[0.585, 7.314, 16.586], [8.244, 7.063, 5.036], [1.873, 1.411, 6.856], [7.217, 2.664, 10.71], [2.929, 5.706, 12.473], [2.483, 6.233, 9.973], [1.326, 9.439, 7.125], [6.688, 6.235, 10.883], [9.719, 2.648, 9.413], [7.905, 9.722, 8.332], [9.384, 0.187, 11.63], [9.821, 8.393, 6.315], [7.012, 9.466, 12.01], [0.292, 1.809, 13.012], [4.308, 3.884, 6.245], [1.731, 0.165, 11.641], [7.979, 3.788, 11.574], [9.495, 9.501, 8.661], [7.973, 9.884, 5.121], [5.726, 4.216, 5.521], [7.394, 2.097, 5.389], [3.8, 10.243, 7.35], [10.105, 0.259, 15.314], [7.485, 3.846, 7.438], [7.435, 5.746, 9.462], [7.238, 3.66, 5.825], [0.405, 1.994, 6.605], [0.3, 2.172, 10.513], [8.764, 8.094, 14.849], [1.698, 5.361, 7.592], [5.978, 9.192, 10.788], [2.68, 9.256, 7.972], [3.555, 3.786, 10.458], [2.795, 9.573, 11.038], [9.51, 4.27, 9.27], [7.784, 0.582, 7.451], [1.443, 4.853, 6.061], [3.001, 4.612, 5.55], [5.949, 3.108, 9.801], [8.394, 4.509, 5.047], [8.338, 4.94, 8.296], [3.43, 1.327, 7.245], [1.965, 6.646, 8.531], [0.536, 7.417, 8.588], [7.115, 1.02, 15.14], [4.382, 4.26, 7.849], [8.284, 2.009, 9.685], [0.031, 8.687, 7.717], [7.431, 8.528, 7.293], [2.364, 9.63, 9.49], [4.445, 9.755, 11.06], [7.997, 0.638, 13.835], [0.649, 3.451, 5.968], [0.347, 5.81, 5.258], [6.799, 9.8, 9.503], [4.195, 2.248, 6.158], [9.213, 5.822, 5.573], [9.158, 5.789, 7.2], [7.868, 0.314, 12.274], [9.852, 1.128, 5.725], [5.887, 7.595, 10.55], [0.326, 0.992, 11.647], [8.248, 0.815, 5.897], [3.086, 7.684, 7.912], [8.273, 8.459, 5.878], [10.147, 2.132, 8.0], [2.013, 6.614, 11.482], [4.455, 3.295, 9.202], [3.798, 1.894, 8.717], [0.432, 1.462, 14.576], [2.399, 8.173, 11.74], [7.826, 6.546, 12.085], [9.04, 1.318, 21.754], [5.117, 10.154, 22.454], [5.14, 2.819, 20.05], [3.843, 3.012, 23.652], [5.316, 6.475, 22.142], [8.461, 10.029, 20.187], [9.434, 8.141, 21.375], [2.881, 5.667, 19.775], [3.961, 4.499, 18.482], [7.208, 5.627, 15.065], [9.332, 1.315, 18.166], [2.736, 8.037, 23.398], [9.546, 8.73, 18.037], [0.948, 4.688, 21.959], [5.21, 2.942, 22.112], [7.67, 1.275, 23.29], [0.279, 6.684, 21.942], [0.158, 2.545, 20.106], [7.777, 3.469, 19.381], [2.464, 3.603, 17.357], [2.496, 4.691, 23.261], [3.297, 9.992, 23.847], [8.989, 4.243, 21.479], [7.099, 7.237, 21.085], [10.378, 2.886, 22.218], [4.574, 0.927, 19.419], [5.916, 8.423, 22.943], [6.765, 6.262, 23.639], [3.702, 4.595, 21.616], [6.231, 4.66, 21.735], [10.194, 2.84, 15.106], [8.63, 9.796, 23.252], [1.042, 8.632, 22.489], [0.86, 1.09, 18.864], [9.464, 4.18, 17.302], [7.905, 1.382, 19.624], [9.68, 4.377, 19.369], [7.891, 7.896, 22.813], [1.448, 9.851, 17.288], [9.039, 2.945, 23.771], [6.504, 5.276, 17.681], [1.365, 3.021, 23.824], [1.467, 6.446, 23.703], [1.02, 1.029, 22.283], [5.064, 9.71, 20.329], [8.299, 8.056, 19.557], [4.09, 3.296, 13.2], [4.94, 6.331, 19.985], [10.128, 10.125, 21.69], [3.77, 8.065, 21.74], [9.372, 6.283, 19.439], [5.91, 4.551, 19.365], [6.054, 0.332, 24.029], [4.863, 8.298, 18.856], [5.216, 7.45, 16.448], [3.017, 7.368, 18.489], [6.725, 8.164, 18.444], [1.105, 8.151, 18.512], [9.938, 8.944, 16.115], [9.424, 5.745, 13.964], [7.802, 4.588, 23.137], [3.758, 2.288, 16.207], [6.333, 1.213, 21.725], [1.321, 6.947, 20.216], [0.766, 9.82, 19.874], [6.564, 3.027, 23.62], [9.195, 6.321, 23.149], [3.72, 1.215, 21.776], [3.921, 6.303, 23.661], [3.06, 0.262, 16.29], [2.596, 1.411, 23.422], [0.872, 2.258, 17.209], [4.078, 4.52, 11.955], [0.46, 6.308, 11.615], [5.843, 1.87, 14.603], [2.792, 1.621, 18.659], [1.84, 4.673, 15.934], [9.493, 2.473, 16.714], [5.626, 5.235, 11.578], [6.851, 1.437, 11.676], [7.837, 6.869, 13.972], [4.061, 9.576, 15.093], [7.874, 1.995, 16.164], [4.204, 9.987, 17.91], [-0.021, 5.373, 15.701], [1.38, 4.607, 18.866], [6.353, 1.021, 18.609], [6.233, 7.811, 13.944], [4.691, 4.671, 15.572], [5.601, 8.771, 15.252], [4.633, 3.076, 14.849], [5.89, 5.807, 16.166], [6.671, 10.08, 15.807], [9.458, 5.074, 11.992], [1.949, 1.023, 14.843]]}, "run_times": ["melt and quench of 2 cells with the learned potential PET-MAD, 64 runs (167 atoms): 2,345 to 8,513 s each on 4 vCPUs (AMD EPYC, Intel Xeon).", "r²SCAN relaxation, 126 runs (167 atoms): 116 to 744 s each on 16 vCPUs (AMD EPYC, Intel Xeon).", "HSE06 single point, 4 runs (167 atoms): 436 to 985 s each on 16 vCPUs (AMD EPYC, Intel Xeon).", "r²SCAN relaxation (167 atoms): 988 s on 16 vCPUs (Intel Xeon)."]}